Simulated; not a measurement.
{"formula": "BaMg5Al2", "space_group": "Immm", "property": "relaxed structure and formation energy", "method": {"name": "r²SCAN", "program": "dft", "known_error": "On alloys and other crystals with few anions or none in our tests, it missed measured formation enthalpies by 0.05 eV per atom and volumes by 1.5% on average. Its competing phases and elements may have used one too. Put on one zero, their energies agreed within 0.13 meV per atom in nine of ten, but about one magnetic run in fifty ended in another state."}, "notes": ["A learned potential took the relaxation's first steps, and DFT finished it. No distortion of lower symmetry was looked for, except any that an order of spins or orbitals brings, so the crystal may be unstable against one.", "The hull is built from a list of measured and predicted phases of these elements, in the same method. Most of those were relaxed by a learned potential and then loosely by DFT, which in a few left the potential's cell as it was.", "The states at the Fermi level are averaged over about 0.1 eV.", "A label such as Mg1 counts that element's sites, in the structure's order.", "The formation energy is relative to bcc Ba, hcp Mg and fcc Al.", "Our list of phases has no other structure of this formula, so none was compared."], "structure": {"cell": {"a": 4.575, "b": 8.332, "c": 11.02}, "sites": [["Ba", "2a", 0, 0, 0], ["Mg", "2d", 0.5, 0, 0.5], ["Mg", "8l", 0, 0.1812, 0.3444], ["Al", "4j", 0.5, 0, 0.2479]], "relaxed_in": "r²SCAN", "before_relaxation": {"source": "a calculated one from the Alexandria database", "space_group": "Immm", "cell": {"a": 4.581, "b": 8.353, "c": 11.023}, "sites": [["Ba", "2a", 0, 0, 0], ["Mg", "2d", 0.5, 0, 0.5], ["Mg", "8l", 0, 0.1819, 0.3464], ["Al", "4j", 0.5, 0, 0.2475]]}}, "values": {"formation_energy_eV_per_atom": -0.106, "energy_above_hull_meV_per_atom": 23, "cohesive_energy_eV_per_atom": 2.33, "band_gap_eV": 0.0, "states_at_fermi_level_per_eV_per_atom": 0.39, "unenhanced_sommerfeld_coefficient_mJ_per_K2_per_mol_of_atoms": 0.91, "density_g_per_cm3": 2.47, "volume_Å3_per_atom": 26.25, "magnetic_order": "none", "dimensions_of_bonding": 3, "is_polar": false, "nearest_neighbours_Å": {"Mg–Al": 2.78, "Ba–Al": 3.56}, "neighbours": {"Ba": "4 Al at 3.56 Å and 14 Mg (8 at 3.90, 4 at 4.08 and 2 at 4.17 Å)", "Mg1": "2 Al at 2.78 Å (180° apart), 8 Mg at 3.23 Å and 2 Ba at 4.17 Å", "Mg2": "3 Al (1 at 2.84 and 2 at 2.94 Å), 6 Mg at 3.02 to 3.43 Å and 3 Ba (2 at 3.90 and 1 at 4.08 Å)", "Al": "7 Mg (1 at 2.78, 2 at 2.84 and 4 at 2.94 Å) and 2 Ba at 3.56 Å"}, "lowest_mixture_of_other_formulas": [{"formula": "BaMg11", "space_group": "I4_1/amd", "share_of_atoms": 0.45, "formation_energy_eV_per_atom": -0.057, "structure_is_from": "Alexandria"}, {"formula": "BaAl4", "space_group": "I4/mmm", "share_of_atoms": 0.312, "formation_energy_eV_per_atom": -0.28, "structure_is_from": "the Materials Project"}, {"formula": "Ba2Mg17", "space_group": "R-3m", "share_of_atoms": 0.237, "formation_energy_eV_per_atom": -0.068, "structure_is_from": "the Materials Project"}], "energy_above_that_mixture_meV_per_atom": 23}, "notes_on_the_results": {"notes": ["The relaxed crystal is itself among the listed phases, one from Alexandria.", "No moments survive from a start with parallel spins."]}, "run_times": {"relaxation_and_ground_state": ["The learned potential PET-MAD, first guess at the structure, which DFT may not use (8 atoms): 11 s on 4 vCPUs (Intel Xeon).", "r²SCAN single point, 4 runs (8 atoms): from 8 s (192 k-points, light settings) to 16 s (432 k-points) on 4 vCPUs (AMD EPYC), summing to 50 s.", "r²SCAN relaxation, 2 runs (8 atoms): 9 s (192 k-points, 5 steps) and 11 s (432 k-points, 4 steps) on 16 vCPUs (AMD EPYC).", "r²SCAN single point with band energies (8 atoms, 288 k-points, bands at 193 k-points): 12 s on 16 vCPUs (AMD EPYC).", "Together these used 13 vCPU-minutes."]}}